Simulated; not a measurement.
{"step": "iPr-amd* → CH3CH(CH2)NC(CH3)NCH(CH3)CH3* + H*", "abbreviations": {"iPr-amd": "N,N'-diisopropylacetamidinate, C8H17N2"}, "face": "CoSi(100)", "about": "Part of a network of reactions for the thermal atomic layer deposition of CoSi on itself. The slab was cut from the crystal at rev-vdW-DF2's lattice (a = 4.419 Å), and is 7.5 Å thick, with its lowest 50% of atoms held and Co and Si outermost. In rev-vdW-DF2 it had the lowest surface energy, by only 1 to 3%, of 29 endings of 6 low-index faces that aren't polar, each in its smallest cell, at chemical potentials midway between those of the film's equilibria with its two neighbouring solids. In rev-vdW-DF2's tests of this slab with Cl, CO and an adatom, a finer k-mesh than the energies' moved an energy of adsorption by up to 0.008 eV (0.5%), a wider cell (where the site was the same) by 0.005 eV (0.3%), and more held layers by 0.01 eV (0.7%), where the percentages are of those energies' mean size. The clean slab has no moment in rev-vdW-DF2, but r²SCAN+rVV10 has a magnetic state that is 20 meV an atom lower, which isn't used.", "method": "Plane-wave PAW DFT in our DFT code. rev-vdW-DF2 made the structures and vibrations, from starts that learned potentials proposed, and r²SCAN+rVV10, optB88-vdW and RPBE are single points on those structures. optB88-vdW is close kin to rev-vdW-DF2, so their agreement shows little, and RPBE has no dispersion, so it binds large fragments too weakly. A star marks what is adsorbed. Each fragment is alone in its cell on a clean face, where a film that grows is crowded and rough. Energies are electronic, with no zero-point energy unless they say so. The slab is Co64Si64, with its lowest 64 atoms held, in a cell of 1.56 nm² by 25 Å, with a dipole correction. Its k-mesh is 2×2 shifted for structures and 2×2 shifted for energies, which are extrapolated from a Gaussian smearing of 0.2 eV. Each energy had a search for lower electronic states. rev-vdW-DF2's also tested for a magnet, and the other methods have spin only where it found one. Wavenumbers are with the slab held still, so by the reduced mass the stretch of a bond to one of its atoms is too low, by up to about half where that atom is much the lighter. Reactants and products are each at their lowest found, and apart, from runs that aren't among those timed here. Atoms count as bonded within 1.22 times the sum of their covalent radii plus 0.1 Å, and hollows of different stacking aren't told apart.", "search": "The learned potential PET-MAD began 18 scans and 40 guesses with the bonds half made, and refined the lowest, which it also tried at 24 other places. Another learned potential climbed from 32 copies of the lowest tops. DFT tried 2 of the lowest paths, and a lower one may exist. Moves between sites and conformers are taken to be faster than the step. One calculator jumped between all these structures, which is the likely cause of any warning on its trajectory's energy.", "known_errors": ["Against 15 barriers of small molecules on Ru, Rh, Ir and NiAl, derived from measurements (three are those of functionals that match molecular beams, one of them RPBE), the mean absolute error was 0.41 eV (46% of the mean size) in rev-vdW-DF2, 0.50 (55%) in r²SCAN+rVV10, 0.35 (39%) in optB88-vdW and 0.16 (18%) in RPBE. On average rev-vdW-DF2 put the 7 from the gas 0.56 eV (77%) too low, the 5 splittings on the surface 0.29 eV (31%) too low and the 3 recombinations 0.28 eV (22%) too high. In rev-vdW-DF2, 29 differences between them of over 0.2 eV (0.87 on average) were 58% off, and 86% had the right sign. So rev-vdW-DF2 missed our pass mark (0.2 eV and 25%, with differences under 50% off and 85% right in sign). RPBE met it. Trends between faces are barely tested. No measured case had a halogen, a precursor or a large ligand, or was on Mo or a silicide.", "A random 162 steps were searched again on PET-MAD alone, about three times as hard and from another seed. In rev-vdW-DF2 its top was over 0.1 eV lower (about 14% of a typical barrier) in 24, and that much higher in 11. Only 10 of the lower ones were converged saddles that lead to the products, and those were at most 0.5 eV lower.", "As a test of the program alone, VASP made r²SCAN+rVV10 single points on the same structures for 1099 steps of smaller fragments without spin. Its barriers differed from our DFT code's by a mean 0.004 eV (0.6% of their mean size), and by at most 0.03."], "outcome": "The top is a saddle that was converged on DFT's forces, with a negative curvature along its mode. DFT relaxations from its two sides gave the structures before and after it. Those could stop at 0.05 eV/Å, so either may be a shelf and no true minimum.", "top_above_the_reactants_eV": {"rev-vdW-DF2": 0.58, "r²SCAN+rVV10": 0.54, "optB88-vdW": 0.67, "RPBE": 0.78, "range": "0.24 eV, 37% of their mean size (0.13 eV without RPBE)"}, "reaction_energy_eV": {"rev-vdW-DF2": 0.05, "r²SCAN+rVV10": -0.01, "optB88-vdW": 0.11, "RPBE": 0.26, "range": "0.27 eV, 251% of their mean size (0.12 eV without RPBE)", "signs": "too near zero to tell"}, "rates": {"about": "By transition-state theory, at kT/h over the highest in free energy of the top and the two sides, with no tunnelling, diffusion or count of equivalent paths. Where two fragments meet, a constant is per site, and is to be multiplied by both coverages. The adsorbate's atoms vibrate harmonically on a rigid slab, with imaginary modes and those under 50 cm⁻¹ raised to that, which understates the entropy of what is loosely bound.", "°C": [200, 300, 400], "forward": {"rev-vdW-DF2_zero_point_change_to_the_top_eV": -0.14, "rev-vdW-DF2_prefactor_over_the_top_at_300_°C_per_s": "8.1e+11", "log10_rate_constant_per_s": {"rev-vdW-DF2": [7.2, 8.0, 8.6], "r²SCAN+rVV10": [7.7, 8.4, 9.0], "optB88-vdW": [6.3, 7.3, 8.0], "RPBE": [5.1, 6.3, 7.1], "range": [2.6, 2.1, 1.9], "range_without_RPBE": [1.4, 1.1, 1.0]}}, "backward": {"rev-vdW-DF2_zero_point_change_to_the_top_eV": 0.02, "rev-vdW-DF2_prefactor_over_the_top_at_300_°C_per_s": "7.2e+12", "log10_rate_constant_per_s": {"rev-vdW-DF2": [6.9, 8.0, 8.8], "r²SCAN+rVV10": [6.7, 7.8, 8.6], "optB88-vdW": [6.6, 7.7, 8.5], "RPBE": [7.1, 8.1, 8.8], "range": [0.5, 0.4, 0.3], "range_without_RPBE": [0.3, 0.3, 0.3]}}}, "in_rev-vdW-DF2": {"apart": {"iPr-amd*": "N to 1 Co; N to 1 Si", "CH3CH(CH2)NC(CH3)NCH(CH3)CH3*": "C to 1 Si; N to 1 Co; N to 1 Si", "H*": "H to 1 Co and 1 Si"}, "along_the_path": {"before": {"eV_against_the_top_on_the_structures_mesh": -0.44, "parting_C13–H16_Å": 1.14, "bonded": "N to 1 Si; H to 1 Co; N to 1 Co"}, "top": {"eV_against_the_top_on_the_structures_mesh": 0.0, "parting_C13–H16_Å": 1.64, "bonded": "N to 1 Si; C to 1 Co; H to 1 Co and 1 Si; N to 1 Co"}, "after": {"eV_against_the_top_on_the_structures_mesh": -0.06, "parting_C13–H16_Å": 2.05, "bonded": "N to 1 Si; C to 1 Co; H to 1 Co and 1 Si; N to 1 Co"}}, "at_the_top": {"bonds_to_the_slab_Å": {"N6–Si(s)": [1.84], "C13–Co(s)": [2.08], "H16–Co(s)": [1.52], "H16–Si(s)": [1.85], "N17–Co(s)": [1.94]}, "own_bonds_Å": {"C1–C5": 1.51, "C5–N6": 1.36, "N6–C7": 1.48, "C7–C9": 1.53, "C7–C13": 1.52, "C5–N17": 1.32, "N17–C18": 1.49, "C18–C20": 1.53, "C18–C24": 1.53}, "bader_charge_e": -1.0, "bader_charges_e": {"C1": 0.02, "C5": 1.01, "N6": -1.38, "C7": 0.35, "C9": 0.01, "C13": -0.16, "N17": -1.1, "C18": 0.32, "C20": 0.01, "C24": 0.02}, "work_function_eV": {"clean": 4.79, "with_it": 3.9}, "d_band_centre_of_the_bonded_atoms_when_clean_eV": -1.05, "largest_move_of_a_slab_atom_Å": 0.25, "wavenumbers_cm-1": "561i 38 65 95 104 112 146 155 178 191 201 211 246 258 283 320 327 379 408 424 442 470 491 529 587 589 696 784 804 846 870 896 913 931 969 985 1008 1017 1056 1107 1115 1124 1152 1158 1184 1271 1319 1324 1335 1347 1351 1353 1365 1370 1403 1419 1422 1423 1430 1433 1447 1451 1458 1516 1855 2918 2919 2922 2931 2938 2952 2960 2976 2986 2991 2996 3005 3006 3019 3024 3113", "structure_Å": "C1 0.00 0.00 4.22; H2 -0.32 -0.99 4.57; H3 -0.71 0.74 4.61; H4 0.98 0.22 4.67; C5 0.05 0.03 2.71; N6 0.52 -1.09 2.08; C7 1.44 -1.99 2.80; H8 1.59 -1.58 3.82; C9 0.89 -3.40 2.97; H10 -0.05 -3.38 3.54; H11 1.61 -4.03 3.51; H12 0.67 -3.87 2.00; C13 2.81 -1.90 2.13; H14 3.14 -0.85 2.09; H15 3.55 -2.45 2.72; H16 2.98 -3.23 1.19; N17 -0.34 1.07 2.00; C18 -0.72 2.36 2.63; H19 -0.82 3.03 1.76; C20 -2.09 2.38 3.31; H21 -2.83 1.82 2.71; H22 -2.10 1.95 4.32; H23 -2.45 3.42 3.38; C24 0.40 2.99 3.47; H25 0.54 2.53 4.46; H26 1.36 2.94 2.92; H27 0.17 4.05 3.63; Si(s) 0.62 -1.11 0.24; Co(s) 2.76 -2.23 0.08; Si(s) 3.76 -4.35 -0.05; Co(s) -0.43 0.98 0.06"}}, "notes": ["Whatever has over nine atoms other than H is in a wider cell than the rest. Each energy is taken against its own cell's clean slab."], "run_times": ["a search for a fragment's poses with the learned potential PET-MAD (155 atoms): 1,484 s on 16 vCPUs (AMD EPYC).", "a search for a step's saddles with the learned potential PET-MAD (155 atoms): 1,076 s on 16 vCPUs (AMD EPYC).", "rev-vdW-DF2 search for a saddle and its ends in our DFT code, with the learned potential PET-MAD choosing the steps (155 atoms): 1,571 s on 16 vCPUs (AMD EPYC).", "rev-vdW-DF2 relaxation of a slab in our DFT code (128 atoms): 64 s on 16 vCPUs (AMD EPYC).", "rev-vdW-DF2 single point on a slab in our DFT code, with a search for lower electronic states, 3 runs (128 to 155 atoms): 55 to 2,958 s each on 16 vCPUs (AMD EPYC, Intel Xeon).", "r²SCAN+rVV10 single point on a slab in our DFT code, with a search for lower electronic states, 2 runs (128 to 155 atoms): 196 to 337 s each on 16 vCPUs (AMD EPYC).", "optB88-vdW single point on a slab in our DFT code, with a search for lower electronic states, 2 runs (128 to 155 atoms): 63 to 73 s each on 16 vCPUs (AMD EPYC).", "RPBE single point on a slab in our DFT code, with a search for lower electronic states, 2 runs (128 to 155 atoms): 44 to 52 s each on 16 vCPUs (AMD EPYC).", "searches for saddles and their ends with a learned potential, and not DFT (155 atoms): 20 s on one shared H100.", "rev-vdW-DF2 force constants of an adsorbate by finite differences in our DFT code, 5 runs (155 atoms): 1,000 to 2,646 s each on 16 vCPUs (AMD EPYC, Intel Xeon)."]}